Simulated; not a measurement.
{"formula": "Y7SbSe5", "space_group": "Cmcm", "property": "orbital make-up of the electronic states", "method": {"name": "r²SCAN+rVV10, with Löwdin's projections of the states", "program": "our DFT code", "known_error": "In our tests on 61 crystals, our DFT code and VASP agreed within 0.05 eV on a centre and 1 point on a share nine times in ten, but another choice of orbitals often changes a share by 10 to 60% of itself, and typically moves a centre by 0.1 eV, or by 0.3 for an early metal's d and 0.7 for a metal's p."}, "notes": ["Our DFT code projects the states on free atoms' orbitals, made orthogonal by Löwdin's method, and our own script averages over energy, so counts and shares are approximate.", "A shell's centre is the mean energy of the middle 80% of its filled states, over all its element's atoms, and its marks are the means around their 10% and 90% points. Its count includes its share of the bonds, so a formally empty shell has one too.", "Energies are from the Fermi level, and states are counted down to −17 eV. A shell may have gaps between its marks, so its centre is a mean and needn't be a level. Weight in a distant band can pull a mark far out, and the centre too.", "Densities of states are of both spins, and are converged to about 5%, except beside narrow peaks and in dips. Those at the Fermi level are averaged over about 0.1 eV, so beside a steep edge they take in its tail.", "The rest of the states lies in shells that aren't named, such as most elements' outer s, or in no orbital, as between the atoms. Most metals' empty p shells aren't projected on, so their neighbours' counts and shares take in part of that weight.", "The d shell of Y is wide enough to take in part of the neighbours' states, so its weight in the filled states and at the Fermi level can be too high.", "These states are calculated without spin–orbit coupling, which would split Sb 5p and Se 4p."], "caution": "The crystal's structure or ground state is in some doubt; see the notes after the results.", "values": {"filled_shells": {"Y 4d": {"electrons_per_atom": 2.2, "centre_eV": null, "lower_mark_eV": null, "upper_mark_eV": -0.3}, "Sb 5s": {"electrons_per_atom": 1.5, "centre_eV": -9.95, "lower_mark_eV": -10.2, "upper_mark_eV": -9.1}, "Sb 5p": {"electrons_per_atom": 3.8, "centre_eV": -3.19, "lower_mark_eV": -4.2, "upper_mark_eV": -2.2}, "Se 4p": {"electrons_per_atom": 4.6, "centre_eV": -5.07, "lower_mark_eV": -6.2, "upper_mark_eV": -4.0}}, "states_at_the_fermi_level_per_eV_per_atom": 0.46, "mean_states_per_eV_per_atom_in_ranges_from_the_fermi_level": {"−1.5 to 0 eV": 0.41, "−0.3 to 0 eV": 0.54, "0 to 0.3 eV": 0.48, "0 to 1.5 eV": 0.6}, "shares_at_the_fermi_level_percent": {"Y 4d": 85, "Se 4p": 5, "Sb 5p": 1, "the rest": 9}, "states_at_the_fermi_level_per_eV_per_atom_of_its_element": {"Y 4d": 0.73, "Sb 5s": 0.008, "Sb 5p": 0.058, "Se 4p": 0.059}}, "structure": {"cell": {"a": 4.059, "b": 13.356, "c": 24.026}, "sites": [["Y", "4c", 0, 0.4765, 0.25], ["Y", "8f", 0, 0.0979, 0.6195], ["Y", "8f", 0, 0.1852, 0.1779], ["Y", "8f", 0, 0.3616, 0.537], ["Sb", "4c", 0, 0.8076, 0.25], ["Se", "4a", 0, 0, 0], ["Se", "8f", 0, 0.2762, 0.0712], ["Se", "8f", 0, 0.4523, 0.6412]], "relaxed_in": "r²SCAN+rVV10", "starting_structure": "a calculated one from the Alexandria database"}, "ground_state": {"method": "r²SCAN+rVV10", "program": "our DFT code", "energy_above_hull_meV_per_atom": 0, "magnetic_order": "ferromagnetic", "kind_of_order_is_decided_in_this_method": false}, "notes_on_the_results": {"notes": ["Part of Y 4d lies far down, among the s bands, which pull its lower mark down to −9.4 eV, and can pull its centre too, which comes out at −3.01 eV, so neither is given as a value.", "Within 1.5 eV of the Fermi level the density of states, per eV and atom and averaged over about 0.1 eV, is highest (0.90) at the upper end of that range. Within 1.5 eV of the Fermi level it is lowest (0.12) at the lower end of that range.", "The remaining notes are on the crystal's structure and ground state.", "The magnetic order is undecided, since a rougher run with opposed spins, which are slight within the atomic spheres, ended near or below parallel spins and wasn't followed up. DFT often gives a metal weak moments that the real one lacks, so this one's may not be real."]}, "run_times": {"this_property": ["Our DFT code, r²SCAN+rVV10 single point with density of states (26 atoms, 243 k-points, 867-point k-mesh for the density of states, spin-polarised): 12 min on 16 vCPUs (Intel Xeon)."]}}